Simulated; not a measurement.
{"formula": "Al2O3", "space_group": "Pbcn", "property": "core-level binding energy in X-ray photoemission", "of": {"line": "Al 2p3/2"}, "method": {"name": "HSE06 without the valence electrons' spin–orbit coupling, with a core electron taken out of one atom in a supercell of 80 atoms, and the valence electrons relaxed (ΔSCF)", "program": "dft", "known_error": "In our tests without moments, this calculation in HSE06 missed 25 measured lines of B to Ti by 0.45 eV on average, mostly on the low side."}, "notes": ["The hole leaves the supercell charged. The DFT code adds 0.75 eV for its periodic images, with the electrons' permittivity of 3.2 that it gives in r²SCAN.", "Counted from the valence band's top, an energy tells as much of that top as of the atom's charge, and a spectrum that is counted from the Fermi level would lie higher.", "The energies are the calculation's own, with no measured line to set their scale. In the supercell, the DFT code's search for a lower state of the electrons was off. Satellites, vibrations and surfaces are left out.", "The remaining notes are on the crystal's structure and ground state.", "The gap in r²SCAN is typically 20 to 30% too narrow, by our tests."], "values": {"binding_energy_from_the_valence_band_top_eV": 71.08, "counted_from": "the valence band's top"}, "structure": {"cell": {"a": 7.018, "b": 4.798, "c": 4.939}, "sites": [["Al", "8d", 0.1093, 0.2479, 0.031], ["O", "4c", 0, 0.9501, 0.25], ["O", "8d", 0.1541, 0.393, 0.3981]], "relaxed_in": "r²SCAN", "starting_structure": "a calculated one from the Materials Project"}, "ground_state": {"method": "r²SCAN", "program": "dft", "energy_above_hull_meV_per_atom": 101, "magnetic_order": "none"}, "notes_on_the_results": {"notes": ["The same calculation in plain r²SCAN gives 73.46 eV. Part of that difference is the core's own, and alike in all of the element's crystals.", "The remaining notes are on the crystal's structure and ground state.", "The crystal lies 101 meV per atom above another structure of this formula, a measured one (COD 2300448) in space group R-3c."]}, "run_times": {"this_property": ["HSE06 single point (20 atoms, 32 k-points): 11 s on 16 vCPUs (Intel Xeon).", "r²SCAN DFPT permittivity and Born charges with their ground state (20 atoms, 72 k-points, further k-points of its own for the field's response): 12 s on 4 vCPUs (AMD EPYC 9R45).", "pydefect, image-charge correction: 2 s on 4 vCPUs (AMD EPYC).", "HSE06 ΔSCF core-level binding energy from a ground state and a spin-polarised core-hole run (80 atoms, 8 k-points): 28 min on 16 vCPUs (Intel Xeon).", "r²SCAN single point (20 atoms, 32 k-points): 4 s on 4 vCPUs (AMD EPYC).", "r²SCAN ΔSCF core-level binding energy from a ground state and a spin-polarised core-hole run (80 atoms, 8 k-points): 68 s on 16 vCPUs (Intel Xeon).", "Together these used 7.7 vCPU-hours."]}}